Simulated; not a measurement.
{"formula": "Ba6Rh2Pt", "space_group": "P-31m", "property": "electric field gradients and quadrupole couplings", "method": {"name": "r²SCAN", "program": "dft", "known_error": "These runs use the DFT code's usual PAW data, as the ground state did."}, "notes": ["The gradients are for atoms at rest. Vzz is the tensor's principal value of largest size. A coupling is the size of eQVzz/h, for the isotope's tabulated quadrupole moment Q (Stone, IAEA, INDC(NDS)-0833, 2021).", "Spin–orbit coupling is left out, which can move the gradients at and beside Pt. In our tests it moved some heavy elements' by next to nothing, and Bi's in Bi₂Se₃ by over half.", "We haven't compared a gradient at Pt with measurement, so the known error doesn't cover it.", "The gradients are those of the magnetic state, whose order, uneven filling of the orbitals or slight distortion can give a site a gradient or an asymmetry that the structure's symmetry forbids. Where it makes a site's atoms differ, the largest is given. An NQR line leaves out the hyperfine field of that order, which would split it.", "The remaining notes are on the crystal's structure and ground state.", "r²SCAN can give a metal moments that are too large, or that the real one lacks, and can choose the wrong order."], "caution": "Some of these results are doubtful; see the notes after them.", "structure": {"cell": {"a": 7.649, "c": 7.313}, "sites": [["Ba", "6k", 0.3355, 0, 0.2359], ["Rh", "2c", "1/3", "2/3", 0], ["Pt", "1b", 0, 0, 0.5]], "relaxed_in": "r²SCAN", "starting_structure": "a calculated one from the Alexandria database"}, "values": {"sites": {"Ba": {"Vzz_1e21_V_per_m2": -7.11, "asymmetry": 0.89, "isotope": "137Ba", "quadrupole_coupling_size_MHz": 40.6, "highest_NQR_line_MHz": 22.8}, "Rh": {"Vzz_1e21_V_per_m2": -1.69, "asymmetry": 0.0}, "Pt": {"Vzz_1e21_V_per_m2": 0.56, "asymmetry": 0.0, "Vzz_axis": "along c"}}}, "ground_state": {"method": "r²SCAN", "program": "dft", "energy_above_hull_meV_per_atom": 41, "magnetic_order": "ferromagnetic", "kind_of_order_is_decided_in_this_method": false}, "notes_on_the_results": {"notes": ["By Löwdin's projections in the DFT code, Pt's d orbitals hold 9.24 electrons, and dxy + dx²−y² − (dxz + dyz)/2 − dz² is +0.01, with z along the axis of Vzz. These counts move charge from anions to cations, so they compare only between sites with like neighbours, and to about 0.03 electron. A positive imbalance makes Vzz more positive, but uneven p orbitals, which aren't counted, often outweigh it.", "The gradient at Pt is what is left of large parts that cancel.", "At Ba and Rh, a coarser mesh of k-points may change the gradient by up to a quarter, or by 0.04 × 10²¹ V/m² where it is small.", "Where the asymmetry is near 1, Vzz's sign and axis say little.", "The remaining notes are on the crystal's structure and ground state.", "The magnetic order is undecided, since a rougher run with opposed spins, which are slight within the atomic spheres, ended near or below parallel spins and wasn't followed up."]}, "run_times": {"this_property": ["r²SCAN single point with electric field gradients (9 atoms, 1,200 k-points, spin-polarised): 1.9 min on 16 vCPUs (Intel Xeon).", "r²SCAN single point with electric field gradients on a coarser k-mesh as a check (9 atoms, 9×9×9 k-mesh, spin-polarised): 1.9 min on 16 vCPUs (Intel Xeon).", "r²SCAN single point (9 atoms, 7×7×7 k-mesh, spin-polarised): 51 s on 16 vCPUs (AMD EPYC).", "Together these used 74 vCPU-minutes."]}}